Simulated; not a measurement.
{"formula": "Ag6Mo10O33", "space_group": "P-1", "property": "point defect", "of": {"defect": "N on O's site", "site": ["O", "2i", 0.1864, 0.1756, 0.5188]}, "method": {"name": "HSE06 supercell at one k-point, with the atoms held where r²SCAN left them after a search in PBEsol, and corrected for its size", "program": "VASP 6.6.1, with our DFT code for the band gap and the permittivities, and pydefect 0.10.1 for the correction", "known_error": "Only two deep acceptors' levels were checked, which were 0.06 and 0.13 eV deeper than measured; it binds localised holes less deeply than our study in r²SCAN, by up to 2 eV in the widest gaps."}, "notes": ["Charges from +1 to −1 were calculated, in a supercell of 98 atoms whose images lie 9.5 Å apart. There, at one mean-value k-point, away from Γ, VASP relaxed eleven defect structures with PBEsol, and then, with r²SCAN, the best at each charge that the defect held. A relaxation stops, often at its first step in the second functional, once it is predicted to gain under 4 meV more in the first or 8 meV in the second, and that gain is counted. One that runs out of steps may have up to 50 meV left. The size correction (after Kumagai and Oba) uses a static permittivity of 12 to 30 by axis. Of three sites it is on the one that is lowest at a charge of −1, by 0.18 and 0.25 eV in PBEsol. Its other charges were started only there, and on another site its levels may differ. Of the 17 sites that O has, only three were calculated.", "Only the nearest neighbours are listed, so longer bonds may be left out.", "In such a compound of Mo, HSE06's gap may be too wide as well as too narrow, and the levels' depths err with it.", "The remaining notes are on the crystal's structure and ground state.", "r²SCAN puts Cu's and Ag's filled d levels too high, so such a compound's gap is typically 0.8 to 1.5 eV too narrow, and can close."], "caution": "Some of these results are doubtful; see the notes after them.", "values": {"host_band_gap_eV": 3.12, "stable_charges": null, "transition_levels": [{"charges": "+1/0", "above_valence_band_eV": null, "below_conduction_band_eV": null}, {"charges": "0/-1", "above_valence_band_eV": null, "below_conduction_band_eV": null}]}, "structure": {"cell": {"a": 7.527, "b": 8.18, "c": 11.269, "alpha": 83.68, "beta": 77.36, "gamma": 74.75}, "sites": [["Ag", "2i", 0.1606, 0.478, 0.2098], ["Ag", "2i", 0.347, 0.0146, 0.2474], ["Ag", "2i", 0.494, 0.4472, 0.7621], ["Mo", "2i", 0.0678, 0.7647, 0.5074], ["Mo", "2i", 0.1505, 0.2041, 0.97], ["Mo", "2i", 0.182, -0.0007, 0.6842], ["Mo", "2i", 0.2904, 0.797, 0.9836], ["Mo", "2i", 0.4348, 0.2281, 0.4922], ["O", "1a", 0, 0, 0], ["O", "2i", 0.0302, 0.0115, 0.3764], ["O", "2i", 0.0373, 0.6201, 0.6264], ["O", "2i", 0.0993, 0.1713, 0.7742], ["O", "2i", 0.1054, 0.6686, 0.0218], ["O", "2i", 0.1787, 0.2122, 0.1181], ["O", "2i", 0.1778, 0.6512, 0.3814], ["O", "2i", 0.1864, 0.1756, 0.5188], ["O", "2i", 0.215, 0.8273, 0.7879], ["O", "2i", 0.2574, 0.3539, 0.8887], ["O", "2i", 0.2937, 0.8242, 0.5303], ["O", "2i", 0.327, 0.8006, 0.1301], ["O", "2i", 0.3484, 0.0065, 0.9208], ["O", "2i", 0.3915, 0.3826, 0.5917], ["O", "2i", 0.4049, 0.3306, 0.3531], ["O", "2i", 0.4432, 0.0148, 0.6216], ["O", "2i", 0.4839, 0.6509, 0.9147]], "relaxed_in": "r²SCAN", "starting_structure": "a calculated one from the Materials Project"}, "ground_state": {"method": "r²SCAN", "program": "our DFT code", "energy_above_hull_meV_per_atom": 15, "magnetic_order": "none"}, "notes_on_the_results": {"notes": ["VASP then ran HSE06 on four of the defect's structures and on the perfect cell, with the atoms held. Those are the states that were stable in r²SCAN or might become so, and the hybrid hasn't tested any other charge. The valence-band top is the perfect cell's highest level, moved by r²SCAN's step from its k-point to the true top, and the gap of 3.1 eV is HSE06's by our DFT code.", "The study in r²SCAN has these doubts. A hole traps itself beside it by 0.70 eV, and in the perfect crystal by 0.72 eV, so the defect hardly binds it, and the energy and levels at a charge of 0 aren't counted. The hybrid ran only on its structures, so a level beside a charge of 0 isn't settled here either.", "As the Fermi level rises through the gap, the defect's charge seems to go from +1 to 0, then −1. (+1/0) isn't settled, and came out 0.23 eV above the valence-band top and 2.89 eV below the conduction-band bottom. (0/−1) isn't settled, and came out 0.79 eV above the valence-band top and 2.32 eV below the conduction-band bottom.", "Counting from the valence-band top, the study from r²SCAN's energies, in the same gap, has (+1/0) unsettled at 0.04 eV; (0/−1) at 0.70 eV. That study's energy at a charge of 0 isn't plain r²SCAN's, whose self-interaction tends to spread a carrier. The trapped hole's energy is taken from its orbital, as calculated in the same structure without that carrier. Not all of that study's levels are settled.", "At a charge of −1, it has 3 Mo at 1.87 to 2.22 Å, where O had 3 Mo at 1.93 to 2.23 Å. At a charge of 0, with one unpaired electron and 50% of the atoms' spin on one Ag, it has 3 Mo at 1.85 to 2.28 Å, where O had 3 Mo at 1.93 to 2.23 Å. At a charge of +1, it has 1 O at 1.51 Å and 1 Mo at 1.95 Å, where O had 3 Mo at 1.93 to 2.23 Å (of which 2 Mo are now 2.13 to 2.45 Å away), and lies 0.3 Å off the site, and one O atom has moved 0.7 Å towards the defect's site.", "At a charge of 0, HSE06 leaves a force of 0.8 eV/Å, net of any in the perfect cell, on an atom, so that state might gain up to some tenths of an eV by relaxing. With self-interaction taken out, the study in r²SCAN traps a hole 0.70 eV from the valence-band top, at a charge of 0. Methods can differ by half an eV or more on such a carrier, even on one structure."]}, "run_times": {"this_property": ["Our DFT code, r²SCAN single point (49 atoms, 18 k-points): 11 s on 16 vCPUs (AMD EPYC).", "Our DFT code, HSE06 single point with band energies (49 atoms, 18 k-points, bands at 4 k-points): 8.1 min on 32 vCPUs (AMD EPYC).", "Our DFT code, r²SCAN single point with band energies (49 atoms, 32 k-points, bands at 4 k-points): 18 s on 16 vCPUs (AMD EPYC).", "Our DFT code, r²SCAN DFPT Γ-point phonons, permittivity and Born charges with their ground state (49 atoms, 32 k-points, further k-points of its own for the field's response): 8.8 min on 16 vCPUs (AMD EPYC).", "Our DFT code, r²SCAN DFPT Γ-point phonons with their ground state (49 atoms, 96 k-points): 34 min on 16 vCPUs (AMD EPYC).", "pydefect, finite-size charge corrections, 19 runs: 2 to 4 s each on 4 vCPUs, summing to 64 s.", "Its runs, timed or not, include those on the perfect crystal, and the semilocal search for the defect's structures."]}}